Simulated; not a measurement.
{"formula": "SrBiO3", "space_group": "P2_1/c", "property": "phonon spectrum", "method": {"name": "harmonic phonons by finite displacements in r²SCAN", "program": "The DFT code for the forces and phonopy 4.13 for the interpolation, with our own scripts for the force constants and sums", "known_error": "In our tests of r²SCAN on insulators without moments, the highest optical frequency at Γ, without any longitudinal shift, was typically 1.3% from the measured one (91 crystals) and the entropy at 298 K 1.2% (62), with nine in ten within about 6 and 4%, but one soft polar mode was 30% too low."}, "notes": ["The force constants are from frozen waves at 8 distinct wavevectors, on a superlattice that is at least 11 Å across.", "The LO–TO splitting is from Born charges and ε∞ found by perturbation theory with r²SCAN.", "The sums over the modes are given whether or not the crystal survives to each temperature, and leave out anharmonicity and thermal expansion.", "An instability between the calculated wavevectors could be missed, as could a weak one to a uniform strain.", "The Debye temperature is that of a Debye spectrum with the same mean frequency, and can lie far from the usual one, which rests on the sound waves.", "The dispersion's lines are in the reciprocal axes of the conventional cell, and run from Γ up to the wave that doubles the primitive cell. A point with * is interpolated, which is least sure for the lowest branches, and can make a real mode imaginary. At ζ = 0 the longitudinal modes have their shift for that direction.", "Wavevectors q are in the reciprocal axes of the conventional cell.", "The vibrations are calculated without spin–orbit coupling, which can shift them with such heavy atoms.", "The remaining notes are on the crystal's structure and ground state.", "With spin–orbit coupling a gap in r²SCAN is usually too narrow, so it needn't be nearer the real one than the gap without."], "caution": "The crystal's structure or ground state is in some doubt; see the notes after the results.", "values": {"has_imaginary_modes": false, "highest_frequency_cm-1": 565, "optical_frequencies_at_gamma_cm-1": [60, 68, 74, 76, 89, 102, 104, 104, 105, 108, 108, 117, 121, 126, 131, 132, 140, 144, 151, 154, 167, 177, 180, 182, 190, 202, 207, 213, 218, 249, 251, 254, 256, 262, 283, 292, 300, 308, 310, 319, 350, 353, 356, 363, 388, 409, 415, 431, 432, 435, 440, 469, 478, 479, 526, 545, 559], "frequencies_at_zone_boundary_cm-1": {"q = (0, 1/2, 1/2)": [32, 32, 62, 62, 67, 67, 80, 80, 83, 83, 105, 105, 116, 116, 124, 124, 139, 139, 149, 149, 149, 149, 155, 155, 164, 164, 190, 190, 202, 202, 216, 216, 241, 241, 277, 277, 303, 303, 305, 305, 322, 322, 323, 323, 334, 334, 353, 353, 377, 377, 384, 384, 488, 488, 500, 500, 520, 520, 551, 551], "q = (1/2, 0, 0)": [38, 52, 58, 64, 75, 76, 76, 77, 80, 92, 95, 97, 104, 113, 131, 134, 136, 136, 143, 146, 148, 152, 157, 160, 162, 163, 173, 182, 194, 212, 229, 229, 231, 237, 267, 276, 296, 300, 307, 310, 311, 315, 316, 316, 329, 339, 347, 359, 383, 391, 393, 401, 487, 493, 496, 496, 522, 524, 548, 551], "q = (0, 0, 1/2)": [45, 45, 50, 50, 68, 68, 86, 86, 98, 98, 106, 106, 115, 115, 121, 121, 129, 129, 137, 137, 146, 146, 169, 169, 176, 176, 183, 183, 210, 210, 212, 212, 243, 243, 260, 260, 273, 273, 299, 299, 332, 332, 346, 346, 347, 347, 371, 371, 423, 423, 433, 433, 447, 447, 478, 478, 533, 533, 549, 549], "q = (1/2, 1/2, 1/2)": [50, 50, 60, 60, 76, 76, 78, 78, 91, 91, 92, 92, 99, 99, 108, 108, 120, 120, 140, 140, 142, 142, 158, 158, 162, 162, 184, 184, 217, 217, 243, 243, 245, 245, 271, 271, 276, 276, 298, 298, 308, 308, 325, 325, 362, 362, 387, 387, 418, 418, 429, 429, 439, 439, 478, 478, 545, 545, 562, 562], "q = (0, 1/2, 0)": [53, 53, 63, 63, 71, 71, 78, 78, 89, 89, 102, 102, 111, 111, 120, 120, 124, 124, 145, 145, 148, 148, 158, 158, 171, 171, 193, 193, 201, 201, 221, 221, 241, 241, 262, 262, 291, 291, 307, 307, 320, 320, 332, 332, 341, 341, 367, 367, 383, 383, 422, 422, 457, 457, 498, 498, 529, 529, 554, 554], "q = (1/2, 0, 1/2)": [55, 55, 58, 58, 68, 68, 79, 79, 91, 91, 93, 93, 115, 115, 129, 129, 131, 131, 139, 139, 149, 149, 160, 160, 165, 165, 178, 178, 212, 212, 217, 217, 244, 244, 258, 258, 299, 299, 302, 302, 311, 311, 323, 323, 343, 343, 379, 379, 390, 390, 428, 428, 457, 457, 493, 493, 532, 532, 552, 552], "q = (1/2, 1/2, 0)": [60, 60, 66, 66, 71, 71, 79, 79, 82, 82, 91, 91, 99, 99, 108, 108, 125, 125, 135, 135, 139, 139, 160, 160, 174, 174, 185, 185, 222, 222, 239, 239, 245, 245, 269, 269, 282, 282, 293, 293, 315, 315, 322, 322, 364, 364, 384, 384, 405, 405, 422, 422, 438, 438, 489, 489, 542, 542, 559, 559]}, "dispersion_cm-1": {"(ζ, 0, 0)": {"ζ = 0": [0, 0, 0, 60, 68, 74, 78, 89, 102, 104, 104, 105, 107, 112, 117, 121, 126, 132, 134, 144, 151, 154, 167, 168, 177, 180, 182, 190, 202, 213, 217, 218, 249, 251, 254, 256, 266, 291, 300, 307, 308, 310, 345, 350, 353, 356, 363, 388, 409, 425, 431, 432, 440, 469, 478, 479, 526, 537, 545, 559], "ζ = 1/4*": [42, 46, 47, 67, 70, 71, 80, 81, 92, 96, 98, 99, 106, 117, 119, 122, 126, 131, 140, 141, 148, 151, 165, 168, 174, 179, 181, 184, 197, 213, 213, 229, 241, 246, 260, 266, 275, 292, 302, 303, 311, 318, 330, 333, 357, 365, 368, 381, 383, 388, 408, 408, 465, 478, 487, 490, 525, 538, 545, 554], "ζ = 1/2": [38, 52, 58, 64, 75, 76, 76, 77, 80, 92, 95, 97, 104, 113, 131, 134, 136, 136, 143, 146, 148, 152, 157, 160, 162, 163, 173, 182, 194, 212, 229, 229, 231, 237, 267, 276, 296, 300, 307, 310, 311, 315, 316, 316, 329, 339, 347, 359, 383, 391, 393, 401, 487, 493, 496, 496, 522, 524, 548, 551]}, "(0, ζ, 0)": {"ζ = 0": [0, 0, 0, 62, 69, 74, 75, 90, 102, 104, 105, 105, 108, 109, 117, 121, 126, 131, 133, 140, 144, 154, 160, 173, 177, 180, 184, 190, 202, 207, 213, 221, 251, 254, 256, 262, 283, 292, 299, 300, 310, 319, 328, 350, 353, 356, 365, 388, 415, 417, 432, 435, 439, 469, 478, 479, 526, 541, 545, 559], "ζ = 1/4*": [35, 37, 58, 67, 69, 73, 79, 85, 91, 96, 99, 105, 108, 111, 112, 120, 125, 132, 135, 136, 150, 155, 157, 168, 174, 176, 186, 190, 203, 205, 226, 229, 235, 239, 259, 269, 287, 288, 302, 303, 315, 321, 342, 343, 351, 358, 359, 374, 393, 401, 419, 421, 439, 465, 493, 495, 527, 540, 548, 556], "ζ = 1/2": [53, 53, 63, 63, 71, 71, 78, 78, 89, 89, 102, 102, 111, 111, 120, 120, 124, 124, 145, 145, 148, 148, 158, 158, 171, 171, 193, 193, 201, 201, 221, 221, 241, 241, 262, 262, 291, 291, 307, 307, 320, 320, 332, 332, 341, 341, 367, 367, 383, 383, 422, 422, 457, 457, 498, 498, 529, 529, 554, 554]}, "(0, 0, ζ)": {"ζ = 0": [0, 0, 0, 60, 68, 74, 83, 89, 102, 104, 104, 105, 107, 112, 117, 121, 126, 132, 140, 144, 151, 154, 167, 167, 180, 181, 182, 190, 202, 208, 218, 226, 249, 251, 254, 256, 262, 289, 300, 308, 310, 319, 334, 350, 353, 356, 363, 388, 409, 425, 431, 435, 440, 469, 478, 479, 526, 536, 545, 559], "ζ = 1/4*": [24, 27, 50, 59, 61, 68, 84, 89, 97, 98, 104, 104, 116, 119, 121, 121, 125, 130, 136, 137, 149, 159, 161, 172, 176, 176, 181, 194, 201, 211, 214, 222, 245, 246, 253, 263, 264, 284, 299, 302, 322, 324, 337, 350, 352, 357, 358, 383, 415, 425, 432, 434, 440, 462, 478, 478, 527, 541, 542, 555], "ζ = 1/2": [45, 45, 50, 50, 68, 68, 86, 86, 98, 98, 106, 106, 115, 115, 121, 121, 129, 129, 137, 137, 146, 146, 169, 169, 176, 176, 183, 183, 210, 210, 212, 212, 243, 243, 260, 260, 273, 273, 299, 299, 332, 332, 346, 346, 347, 347, 371, 371, 423, 423, 433, 433, 447, 447, 478, 478, 533, 533, 549, 549]}}, "density_of_states": {"bin_width_cm-1": 40, "percent_of_modes": [1, 11, 14, 13, 9, 7, 7, 8, 7, 7, 5, 3, 3, 6, 0]}, "mean_frequency_cm-1": 245, "mean_frequency_by_element_cm-1": {"Sr": 127, "Bi": 131, "O": 323}, "debye_temperature_of_the_mean_frequency_K": 470, "widest_gap_cm-1": 17, "branch_groups": [{"branches": 56, "range_cm-1": [0, 503], "kinetic_energy_percent": {"O": 57, "Sr": 21, "Bi": 21}}, {"branches": 4, "range_cm-1": [520, 565], "kinetic_energy_percent": {"O": 98}}], "zero_point_energy_meV_per_atom": 45.6, "vibrational_free_energy_meV_per_atom": {"50 K": 45, "100 K": 42, "200 K": 27, "298 K": 3, "600 K": -112, "1000 K": -322}, "vibrational_entropy_J_per_K_mol_atoms": {"50 K": 2.9, "100 K": 8.9, "200 K": 19.6, "298 K": 27.8, "600 K": 43.9, "1000 K": 56.3}, "isochoric_heat_capacity_J_per_K_mol_atoms": {"50 K": 5.6, "100 K": 11.9, "200 K": 18.8, "298 K": 21.6, "600 K": 24.0, "1000 K": 24.6}, "isochoric_specific_heat_at_298_K_J_per_g_K": 0.314, "mean_on_site_force_constant_N_per_m": {"Sr": 102, "Bi": 299, "O": 114}, "rms_displacement_along_one_axis_at_298_K_Å": {"Sr": 0.097, "Bi": 0.071, "O": 0.11}, "rms_displacement_along_one_axis_at_0_K_Å": {"Sr": 0.043, "Bi": 0.029, "O": 0.065}, "rms_displacement_by_axis_at_298_K_Å": {"Sr": {"a": 0.096, "b": 0.091, "c": 0.099}, "Bi": {"a": 0.073, "b": 0.069, "c": 0.072}, "O": {"a": 0.106, "b": 0.107, "c": 0.113}}}, "structure": {"cell": {"a": 5.947, "b": 6.128, "c": 10.363, "beta": 124.94}, "sites": [["Sr", "4e", 0.2366, 0.0502, 0.7507], ["Bi", "2a", 0, 0, 0], ["Bi", "2d", 0.5, 0, 0.5], ["O", "4e", 0.1298, 0.2154, 0.4413], ["O", "4e", 0.2345, 0.6932, 0.4476], ["O", "4e", 0.3419, 0.0417, 0.2376]], "relaxed_in": "r²SCAN", "starting_structure": "a measured one from the Crystallography Open Database"}, "ground_state": {"method": "r²SCAN", "program": "dft", "energy_above_hull_meV_per_atom": 0, "magnetic_order": "none"}, "notes_on_the_results": {"notes": ["The optical frequencies at Γ are without the shift of the longitudinal modes, which takes none above the highest.", "The zone's boundary is listed only where a wave doubles the cell. The softest mode there has 40% of its kinetic energy on Bi, 33% on Sr and 27% on O. O moves furthest.", "The remaining notes are on the crystal's structure and ground state.", "Learned potentials relaxed some other structures of this formula and put them higher, and DFT didn't calculate them, so one may still be lower.", "At its size, the gap in r²SCAN is typically 20 to 40% too narrow, by our tests, and can be under half the real one."]}, "run_times": {"this_property": ["r²SCAN single point, 145 runs: from 17 s (20 atoms, 192 k-points) to 4.3 min (40 atoms, 96 k-points) on 16 vCPUs, summing to 2.2 h.", "r²SCAN DFPT permittivity and Born charges with their ground state (20 atoms, 72 k-points, further k-points of its own for the field's response): 1.9 min on 16 vCPUs (AMD EPYC).", "phonopy, phonon spectrum and thermal properties from given force constants (20 atoms): 5 s on 4 vCPUs (AMD EPYC).", "phonopy, phonon density of states from given force constants (20 atoms): 3 s on 4 vCPUs (AMD EPYC).", "phonopy, phonon dispersion from given force constants (20 atoms): 2 s on 4 vCPUs (AMD EPYC).", "Together these used 36 vCPU-hours."]}}